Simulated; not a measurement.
{"molecule": "VH(NHMe)3", "what": "The cross section and rate for the ionisation of hydridotris(methylamido)vanadium by electrons, with its polarisability, in the gas", "formula": "C3H13N3V", "ligands": {"NHMe": "methylamido"}, "about": "Each species is calculated as one molecule in vacuum, in its lowest form found. Molecules are chosen to fill series, and some have never been made.", "series": ["The ions of MH(NHMe)3, in the gas", "The ions of VHX3, in the gas", "The ions of VH₄₋ₙ(NHMe)ₙ, in the gas"], "method": {"structure": "The lowest form found of the neutral, a doublet, from starts that the learned potential OrbMol-v2 proposed. It was relaxed in ωB97X-D3(BJ), in PySCF.", "cross_section": "The binary-encounter-Bethe (BEB) model of Kim and Rudd (Phys. Rev. A 50, 3954), a formula with no fitted constant, on the binding and kinetic energies of Hartree–Fock orbitals from PySCF 2.15.1. Those are in def2-TZVP. The level with the largest share (66%) of the orbital that ωB97X-D3(BJ)'s ion lacks is moved to ωB97M-V's vertical ionisation energy, as is any that lies above that, and the others keep Hartree–Fock's energies, which are often too deep. The rates depend strongly on those levels, so they're rougher than the peak. It's the total over all the ions that a collision gives, but leaves out excitation followed by autoionisation. Orbitals of like energies are listed together. Atoms beyond Ne have that basis uncontracted, and SBKJC core potentials, after Huo and Kim (Chem. Phys. Lett. 319, 576). Ionisation from those cores is left out.", "on_G₀W₀'s_levels": "The same sum, on ωB97X-D3(BJ)'s orbitals in that basis, with their binding energies from PySCF's G₀W₀ (density-fitted, by analytic continuation), and with no level moved. Each estimates a band of the photoelectron spectrum, without spin–orbit coupling, though beyond about 20 eV a real band often breaks up into satellites. Levels that DFT puts deeper than 40 eV only keep DFT's energies, and are marked so. A level's make-up is Löwdin's, in the free atoms' orbitals. Each spin has levels of its own, which only roughly stand for the ion's multiplets.", "dipole_and_polarisability": "ωB97M-V without its VV10 term, in PySCF, with all electrons in x2c-TZVPPall and diffuse functions. The polarisability is the electronic part alone, from the dipole in small static fields."}, "checks_against_measurements": ["On 1 measured peak cross section of a transition metal's compound, BEB on Hartree–Fock's levels is off by 0.30 Å² (2.0%), but that is too few to judge. BEB on G₀W₀'s levels is off by 9.7%.", "The rates, and the cross sections away from the peak, aren't checked.", "On 23 measured first photoelectron bands of transition metals' compounds (mostly closed shells), G₀W₀ is off by a mean of 0.25 eV (2.6%) and at most 0.7 eV, which passes the limit of 5% that was set beforehand. Their deeper levels aren't checked.", "On 16 measured polarisabilities (of hydrides, halides, three metallocenes and OsO4), ωB97M-V is off by a mean of 0.31 Å³ (3.6%), which passes the limit of 6% that was set beforehand, as do its trends. It had no case like this one, so this counts as unchecked."], "doubts": ["Some of these results are doubtful; see the notes after them."], "vertical_ionisation_energy_eV": {"ωB97M-V": 7.23, "PBE0-D3(BJ)": 7.08, "r²SCAN-D4": 6.67, "B2GP-PLYP-D3(BJ)": 6.43, "CCSD(T)": 6.75}, "Hartree–Fock_orbitals_[binding_eV,kinetic_eV,electrons]": [[9.2, 41.6, 1], [9.7, 41.2, 2], [10.4, 43.1, 2], [10.6, 42.7, 1], [11.3, 38.2, 1], [11.4, 26.6, 1], [13.1, 43.4, 4], [13.4, 41.6, 2], [13.9, 105.5, 1, "moved to the ionisation energy"], [15.2, 39.0, 3], [15.6, 33.1, 4], [15.7, 43.9, 1], [15.9, 27.6, 2], [15.9, 31.3, 2], [17.3, 34.1, 4], [17.6, 33.9, 1], [17.8, 44.7, 1], [24.0, 39.2, 6], [31.0, 48.7, 5], [31.4, 48.4, 1], [54.7, 74.8, 1], [56.3, 75.1, 2], [58.6, 75.5, 2], [59.9, 75.6, 1], [88.9, 41.5, 1], [91.6, 41.6, 1], [306.1, 436.0, 6], [422.5, 601.9, 6]], "BEB_cross_section_Å²": {"8 eV": 0.0429, "10 eV": 0.246, "12 eV": 1.04, "15 eV": 2.76, "20 eV": 6.77, "30 eV": 12.8, "50 eV": 18.1, "70 eV": 19.4, "100 eV": 19.1, "200 eV": 15.5, "500 eV": 9.27, "1000 eV": 5.66}, "its_peak": {"eV": 78, "Å²": 19.5}, "BEB_rate_coefficient_for_Maxwellian_electrons_m³_per_s": {"kT = 2 eV": {"value": 5.7e-16, "with_the_methods'_highest_and_lowest_ionisation_energies": [5.7e-16, 6.9e-16]}, "kT = 3 eV": {"value": 4.1e-15, "with_the_methods'_highest_and_lowest_ionisation_energies": [4.1e-15, 4.5e-15]}, "kT = 5 eV": {"value": 2.5e-14, "with_the_methods'_highest_and_lowest_ionisation_energies": [2.5e-14, 2.6e-14]}, "kT = 10 eV": {"value": 1.3e-13, "with_the_methods'_highest_and_lowest_ionisation_energies": [1.3e-13, 1.3e-13]}}, "on_G₀W₀'s_levels": {"G₀W₀_levels_[binding_eV,kinetic_eV,electrons,make-up]": [[7.7, 91.4, 1, "50% V 3d, 34% N 2p"], [8.5, 44.5, 2, "80% N 2p"], [8.9, 74.8, 1, "44% N 2p, 42% V 3d"], [9.1, 41.7, 1, "75% N 2p"], [9.5, 50.0, 2, "60% N 2p, 23% V 3d"], [9.8, 34.7, 1, "61% H 1s, 28% V 3d"], [9.9, 40.8, 1, "56% H 1s, 33% V 3d"], [11.8, 48.2, 4, "40% N 2p, 23% H 1s"], [12.1, 46.6, 2, "39% N 2p, 24% H 1s"], [14.0, 39.0, 4, "39% C 2p, 32% N 2p"], [14.4, 35.3, 2, "40% C 2p, 32% N 2p"], [14.6, 28.8, 4, "51% C 2p, 28% H 1s"], [14.9, 27.6, 2, "54% C 2p, 29% H 1s"], [15.8, 34.5, 4, "39% N 2p, 31% C 2p"], [16.1, 35.1, 2, "38% N 2p, 31% C 2p"], [21.3, 40.4, 6, "35% H 1s, 29% C 2s"], [26.5, 49.2, 6, "48% N 2s"], [47.5, 73.8, 2, "98% V 3p", "DFT's"], [49.0, 74.1, 4, "98% V 3p", "DFT's"], [76.1, 40.9, 2, "96% V 3s", "DFT's"], [280.1, 435.6, 6, "99% C 1s", "DFT's"], [391.5, 601.4, 6, "100% N 1s", "DFT's"]], "BEB_cross_section_Å²": {"8 eV": 0.0152, "10 eV": 0.567, "12 eV": 1.75, "15 eV": 4.08, "20 eV": 8.94, "30 eV": 15.7, "50 eV": 21.2, "70 eV": 22.5, "100 eV": 22.0, "200 eV": 17.6, "500 eV": 10.4, "1000 eV": 6.35}, "its_peak": {"eV": 75, "Å²": 22.5}, "BEB_rate_coefficient_for_Maxwellian_electrons_m³_per_s": {"kT = 2 eV": 9.1e-16, "kT = 3 eV": 6.1e-15, "kT = 5 eV": 3.4e-14, "kT = 10 eV": 1.6e-13}, "agreement": "Its first level, at 7.71 eV, is 7% above ωB97M-V's vertical ionisation energy. Its peak is 16% above that on Hartree–Fock's levels, and its rate at kT = 3 eV is 48% above theirs."}, "in_ωB97M-V": {"dipole_moment_D": 2.08, "mean_polarisability_Å³": 16.5}, "atoms_in_ωB97X-D3(BJ)_Å": "V 0.000 0.000 0.000; H 0.041 1.468 -0.758; C 2.170 -1.533 -1.161; N 0.755 -1.201 -1.152; H 2.352 -2.604 -0.957; H 2.651 -1.279 -2.122; H 2.694 -0.956 -0.380; H 0.227 -1.658 -1.884; C 0.190 0.858 2.827; N 0.751 0.186 1.666; H 0.057 0.169 3.680; H -0.800 1.265 2.571; H 0.818 1.702 3.162; H 1.643 -0.253 1.867; C -2.384 -1.563 0.801; N -1.776 -0.399 0.183; H -3.054 -2.103 0.107; H -1.596 -2.267 1.111; H -2.968 -1.304 1.704; H -2.448 0.296 -0.125", "notes_on_the_results": {"doubts": ["ωB97M-V is 0.48 eV from CCSD(T) for the vertical ionisation energy, so the main value is unsure.", "CCSD(T) is unsure, since its triples move it by 0.70 eV for the vertical ionisation energy."]}, "run_times": ["ωB97X-D3(BJ) relaxations of a neutral species, with its vibrations, and its single points in four functionals and with spin–orbit coupling, and its ions at that structure, its Hartree–Fock orbitals and its dipole in small fields, in PySCF (20 atoms): 2,359 s on 8 vCPUs (AMD EPYC).", "ωB97X-D3(BJ) single points of a neutral and its cation, with the neutral's Hartree–Fock orbitals and G0W0 levels, in PySCF (20 atoms): 297 s on 8 vCPUs (Intel Xeon)."]}